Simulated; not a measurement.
{"formula": "CsHo(SeO4)2", "space_group": "P-3", "property": "refractive index and optical absorption", "method": {"name": "r²SCAN by independent particles, moved to HSE06's gap, without excitons, local fields, phonons or spin–orbit coupling", "program": "our DFT code", "known_error": "We have no test with 4f electrons held in the core, and in our tests on 54 other crystals with direct gaps over 1.2 eV, it missed the refractive index measured below the gap by 3% on average."}, "notes": ["The 4f electrons of Ho are held in the core, so every transition from or to them is missing, and the real crystal can absorb light below these onsets.", "The onsets share the error of HSE06's gap. In our tests on 19 crystals other than halides to which it gave over 6 eV, HSE06 missed the measured gap, mostly an edge of absorption, by 0.65 eV on average, and was usually too narrow.", "The remaining notes are on the crystal's structure and ground state.", "Ho is calculated as trivalent, with its 4f electrons held in the core, so their moment and levels are left out. Its PAW file is pslibrary's, regenerated with an added f projector that was set by agreement with VASP.", "The gap in r²SCAN is usually too narrow, but the 4f levels that are left out, above all Pr's and Tb's, can really lie inside a wide gap, and make the real one narrower still."], "structure": {"cell": {"a": 5.437, "c": 8.936}, "sites": [["Cs", "1a", 0, 0, 0], ["Ho", "1b", 0, 0, 0.5], ["Se", "2d", "1/3", "2/3", 0.2844], ["O", "2d", "1/3", "2/3", 0.1036], ["O", "6g", 0.0815, 0.3582, 0.3489]], "relaxed_in": "r²SCAN", "starting_structure": "a calculated one from the Alexandria database"}, "values": {"refractive_index_at_long_wavelengths": 1.61, "electronic_permittivity": 2.6, "refractive_index_at_589_nm": 1.63, "refractive_index_at_589_nm_by_polarisation": {"across c": 1.62, "along c": 1.64}, "birefringence_at_long_wavelengths": 0.018, "birefringence_at_589_nm": 0.018, "abbe_number": 56, "onset_of_direct_absorption_at_1_per_μm_eV": 6.8, "onset_above_band_gap_eV": 0.57, "onset_of_direct_absorption_at_10_per_μm_eV": 7.3, "direct_absorption_at_589_nm_per_μm": 0, "efficiency_of_an_ideal_solar_cell_0.5_μm_thick_by_direct_absorption_percent": 0.0}, "ground_state": {"method": "r²SCAN", "program": "our DFT code", "energy_above_hull_meV_per_atom": 0, "magnetic_order_without_4f_moments": "none"}, "notes_on_the_results": {"notes": ["Every transition is moved up by 1.27 eV, which makes the least direct gap 6.25 eV, as in HSE06. That is also its band gap, to within 0.02 eV.", "The transition across r²SCAN's least direct gap, at Γ, is weak: its Kane energy 2|p|²/m is 0.01 eV, as a mean over polarisations (0.02 across c and 0.00 along c). That is summed over the 2 transitions within about 0.03 eV of the lowest. The first transition at that point whose mean Kane energy is 1 eV or more lies 0.97 eV higher.", "Direct absorption that is under 1 per μm, but can still matter in a thick piece, begins at the least direct gap of 6.25 eV.", "The polarisations' onsets lie close together: their spread, from where one reaches 1 per μm to where all do, is 0.01 eV.", "Up to 13 eV, the mean ε₂, smoothed by 0.1 eV, has peaks of 2.5 at 8.0 eV, 2.5 at 9.0 eV, 3.6 at 10.2 eV and 2.8 at 11.8 eV."]}, "run_times": {"this_property": ["Our DFT code, HSE06 single point with band energies (12 atoms, 24 k-points, bands at 1 k-point): 40 s on 16 vCPUs (Intel Xeon).", "Our DFT code, r²SCAN single point with independent-particle optics (12 atoms, 81 k-points, 100 bands, k·p interpolation between the k-points): 45 s on 4 vCPUs (Intel Xeon).", "Our DFT code, r²SCAN single point with independent-particle optics (12 atoms, 81 k-points, 1 k-point for the optics, 32 empty bands): 17 s on 4 vCPUs (Intel Xeon).", "Together these used 15 vCPU-minutes."]}}